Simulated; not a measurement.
{"material": "amorphous SiO₂/largely crystalline HfO₂ with an oxide layer of 50% Pr and 50% Ti, at 3.6×10¹⁴ cations/cm²", "family": "thinner and thicker dipole layers between amorphous silica and largely crystalline hafnia", "design": {"dopant": "Pr", "codopant": "Ti", "share": 50, "cations": 4}, "added_cations_1e14_per_cm2": {"Pr": 1.81, "Ti": 1.81}, "method": "Learned potentials made this structure. NEP89 quenched the two films, and PET-MAD relaxed them, and then, with every mass set to 25 u, melted the middle of the stack at 5000 K, held it at 3200 K for 4.5 ps, cooled it to 1400 K in 9 ps and then to 100 K, and relaxed it. r²SCAN in our DFT code at 500 eV (PAW, Γ point, dipole correction) then relaxed it for up to 12 steps, towards 0.12 eV/Å. Atoms tagged 0 stayed where the potentials put them, and those tagged 2 moved as one body. The undoped stacks' and crystalline oxides' values were calculated beforehand in our DFT code, with the same PAW files. A threshold shift is the vacuum step of a blank, which is the same stack with a layer of HfO₂, less this stack's. The learned potential is poor for open 4f shells, so it melted La in place of Pr, and only the DFT relaxation tells the two apart. There Pr is trivalent, with its 4f electrons held in the core, so their levels are left out of the gap. The blank's layer has as many cations as this one. What HSE06 adds to the blank is taken from a blank with eight. No cell was tested for whether bonds still join the silica to the hafnia.", "check_against_measurements": "At this dose the method failed its check. With La, Al and Y, mean shifts from the blank were 0.165 V off, where predicting no shift gives 0.166, though the three came out in the measured order. From the stack with no layer, which wasn't the check's zero, they were 0.05 V off. The measured values were interpolated or scaled from other doses, and the other elements and quantities are unchecked at this one. No measured shift was compared for Pr. Measured with Ti alone, in other stacks: about +0.25 V for 1 nm of its oxide (Maeng et al., Applied Physics Letters 96, 082905, 2010).", "limits": "There is no silicon channel, gate metal or fixed charge, and the layer was put at the interface by hand. The potentials have no explicit long-range electrostatics. PET-MAD's energies favour large dipoles more than r²SCAN's do, so it probably exaggerates differences between layers. The slab's free faces can set its gap. The melt's height is fixed by an assumed volume for each oxide, which the added thickness mostly repeats.", "note": "This is one small glass. Its step scatters from glass to glass by 0.6 to 1.2 V, depending on the layer, so only the mean of many is a prediction. A state's shares are as our DFT code divides it among the atoms, and another division would give other shares.", "caution": "Some of these results are doubtful; see the notes after them.", "zero_of_the_shifts": "The blank only adds HfO₂ to HfO₂, which should shift nothing, yet its vacuum step lies 0.21 ± 0.05 V from that of the stack with no layer, for an unknown cause. So the zero of these shifts is unsure by about that much, and those from the blank were mostly more negative than the measured ones.", "threshold_shift_of_all_cells_V": {"mean": -0.266, "standard_error": 0.067, "cells": 128, "mean_from_the_stack_with_no_layer": -0.053}, "r2SCAN": {"vacuum_step_hafnia_less_silica_eV": -0.236, "slab_gap_eV": 3.053, "highest_filled_state_shares": {"O": 0.95, "Si": 0.0, "Hf": 0.05, "Pr": 0.0, "Ti": 0.0}, "lowest_empty_state_shares": {"O": 0.22, "Si": 0.01, "Hf": 0.04, "Pr": 0.01, "Ti": 0.72}, "threshold_shift_V": -1.424, "largest_force_left_eV_per_angstrom": 0.104, "dopants": {"Pr": {"effective_coordination_number": 5.61, "oxygen_bond_angstrom": 2.436, "share_of_its_oxygens_on_Si": 0.67, "share_of_its_oxygens_on_Hf": 0.67}, "Ti": {"effective_coordination_number": 3.61, "oxygen_bond_angstrom": 1.832, "share_of_its_oxygens_on_Si": 0.38, "share_of_its_oxygens_on_Hf": 0.62}}, "Si_O_Si_bridges": 40, "oxygens_on_one_Si": 16, "O_O_bonds": 0}, "structure_from_the_learned_potentials": {"cell_angstrom": [10.5, 10.5, 28.0], "elements": "O Si O O O O Si O O O Si O O O Si O O Si O Si O Si O O O Si O Si Si O Si Si O O O O Si O O O O O Si O O O O O Si Si Si Si O O O O O O O O Si O O Si Si Si O O Si O Si O O Hf O Hf Hf Hf Hf O Hf O Hf Hf O O Hf O Hf O Hf O Hf O O Hf O O O Hf O Hf O O O O O O O O O O Hf O O O O O O O O O O O Hf Hf Hf O Hf O O Hf O O O O Hf O Hf O Hf O O O O Pr O Ti O O O O O Pr Ti", "tags": "01010000100110100100010101110100001000111101111011010101101111101001001111221122122112121211222211111221222112212122211112221221111212111222212111111111111", "positions_angstrom": [[2.121, 7.28, 5.256], [6.835, 8.267, 9.862], [10.264, 1.556, 7.991], [6.37, 1.895, 17.506], [2.691, 8.242, 7.745], [8.355, 8.876, 6.81], [4.831, 10.38, 6.139], [0.05, 10.174, 6.03], [6.853, 1.227, 13.214], [6.27, 8.581, 8.378], [0.687, 0.964, 6.767], [2.85, 8.732, 11.014], [1.606, 2.463, 9.721], [10.127, 7.461, 5.627], [2.084, 7.312, 11.225], [0.096, 8.623, 8.043], [5.405, 4.219, 6.406], [6.103, 5.305, 9.995], [1.073, 3.748, 7.596], [0.381, 2.865, 8.75], [3.674, 9.359, 5.561], [8.298, 1.532, 12.453], [3.021, 3.514, 5.732], [8.832, 8.817, 12.822], [0.8, 4.905, 5.272], [4.206, 5.619, 17.657], [1.437, 3.602, 14.605], [6.329, 0.372, 14.516], [0.868, 6.426, 5.839], [8.296, 3.013, 11.836], [1.425, 3.586, 6.02], [3.498, 0.993, 8.362], [4.831, 1.484, 5.665], [4.603, 10.494, 7.732], [6.523, 9.188, 11.229], [6.742, 6.724, 6.648], [9.913, 8.779, 6.58], [4.023, 2.496, 7.964], [3.622, 0.57, 9.919], [1.826, 0.753, 11.64], [1.186, 9.255, 14.378], [9.176, 5.53, 11.72], [6.857, 8.356, 6.892], [5.213, 4.565, 11.093], [3.189, 6.12, 11.376], [9.847, 3.669, 9.705], [7.521, 4.599, 9.873], [1.055, 6.288, 7.458], [3.836, 4.694, 11.934], [8.8, 4.218, 10.844], [1.317, 7.613, 8.348], [1.731, 7.736, 14.086], [0.813, 2.128, 5.617], [1.18, 7.303, 12.58], [2.126, 0.716, 7.51], [2.542, 1.357, 14.18], [0.553, 2.817, 12.263], [6.137, 9.443, 5.896], [8.455, 0.468, 11.214], [1.252, 7.124, 9.878], [3.122, 10.334, 11.277], [3.036, 3.31, 11.704], [4.183, 4.944, 13.477], [5.452, 5.758, 7.019], [8.224, 9.397, 11.442], [3.242, 7.932, 6.228], [4.287, 6.706, 6.412], [6.277, 6.868, 10.49], [4.372, 2.923, 6.421], [5.309, 5.519, 8.626], [1.749, 2.368, 11.319], [7.193, 6.51, 13.509], [4.29, 9.874, 19.067], [9.665, 9.835, 14.776], [2.578, 3.494, 20.723], [4.329, 4.908, 21.209], [6.13, 8.515, 18.624], [9.779, 3.786, 18.59], [4.328, 10.155, 21.222], [6.083, 6.02, 20.929], [3.488, 10.086, 14.572], [9.577, 3.49, 20.727], [0.828, 4.905, 21.209], [2.47, 8.718, 18.395], [0.946, 4.801, 19.163], [2.578, 0.768, 20.926], [9.517, 7.573, 17.23], [4.327, 8.781, 22.694], [0.586, 1.09, 17.518], [7.824, 3.532, 22.682], [4.466, 0.758, 17.567], [9.578, 9.787, 16.929], [9.579, 2.239, 22.311], [2.578, 8.742, 20.739], [4.325, 3.536, 22.68], [0.829, 10.153, 21.222], [7.729, 0.172, 15.335], [5.994, 9.827, 17.152], [0.849, 2.235, 19.153], [0.447, 4.99, 15.762], [8.453, 8.486, 10.072], [7.83, 4.906, 21.212], [0.828, 6.34, 22.74], [7.588, 9.975, 19.132], [4.329, 1.097, 22.739], [6.075, 3.495, 20.725], [6.076, 8.743, 20.739], [0.947, 7.656, 17.834], [7.673, 7.522, 18.0], [0.829, 1.095, 22.741], [0.831, 3.534, 22.68], [0.268, 0.984, 15.479], [2.579, 7.486, 22.318], [4.295, 2.331, 18.851], [7.834, 6.339, 22.743], [9.578, 0.762, 20.931], [6.08, 0.768, 20.929], [3.159, 9.74, 16.637], [5.61, 9.431, 14.315], [9.142, 1.851, 17.893], [1.219, 10.163, 18.838], [9.58, 6.018, 20.925], [9.576, 8.739, 20.738], [4.328, 6.341, 22.738], [6.009, 3.547, 18.585], [7.827, 10.153, 21.224], [6.079, 2.243, 22.31], [4.311, 7.222, 17.963], [2.397, 3.364, 18.608], [7.804, 4.35, 19.026], [2.653, 1.821, 17.093], [2.579, 2.244, 22.308], [2.879, 4.896, 16.988], [2.577, 6.02, 20.924], [1.448, 6.585, 15.126], [3.332, 8.051, 14.042], [7.83, 0.415, 17.434], [7.829, 1.094, 22.744], [9.58, 7.486, 22.318], [0.829, 8.781, 22.694], [6.08, 7.489, 22.32], [4.271, 4.839, 19.115], [7.824, 8.78, 22.696], [5.442, 4.774, 16.974], [9.369, 7.813, 15.206], [5.352, 7.602, 12.877], [9.652, 5.541, 17.24], [0.845, 2.003, 13.978], [9.506, 1.101, 13.46], [0.546, 3.352, 16.997], [9.514, 5.144, 14.418], [5.002, 1.108, 15.26], [4.05, 10.3, 12.564], [3.708, 3.363, 15.105], [8.916, 6.477, 13.379]]}, "structure_after_r2SCAN": {"cell_angstrom": [10.5, 10.5, 28.0], "elements": "O Si O O O O Si O O O Si O O O Si O O Si O Si O Si O O O Si O Si Si O Si Si O O O O Si O O O O O Si O O O O O Si Si Si Si O O O O O O O O Si O O Si Si Si O O Si O Si O O Hf O Hf Hf Hf Hf O Hf O Hf Hf O O Hf O Hf O Hf O Hf O O Hf O O O Hf O Hf O O O O O O O O O O Hf O O O O O O O O O O O Hf Hf Hf O Hf O O Hf O O O O Hf O Hf O Hf O O O O Pr O Ti O O O O O Pr Ti", "tags": "01010000100110100100010101110100001000111101111011010101101111101001001111221122122112121211222211111221222112212122211112221221111212111222212111111111111", "positions_angstrom": [[2.121, 7.28, 5.256], [6.842, 8.327, 9.871], [10.264, 1.556, 7.991], [6.38, 2.151, 17.459], [2.691, 8.242, 7.745], [8.355, 8.876, 6.81], [4.831, 10.38, 6.139], [0.05, 10.174, 6.03], [6.87, 1.351, 13.126], [6.27, 8.581, 8.378], [0.687, 0.964, 6.767], [2.906, 8.811, 11.003], [1.614, 2.486, 9.709], [10.127, 7.461, 5.627], [2.14, 7.397, 11.224], [0.096, 8.623, 8.043], [5.405, 4.219, 6.406], [6.124, 5.38, 9.998], [1.073, 3.748, 7.596], [0.381, 2.865, 8.75], [3.674, 9.359, 5.561], [8.323, 1.655, 12.391], [3.021, 3.514, 5.732], [8.864, 8.966, 12.779], [0.8, 4.905, 5.272], [4.193, 5.862, 17.575], [1.491, 3.838, 14.572], [6.352, 0.543, 14.455], [0.868, 6.426, 5.839], [8.32, 3.142, 11.799], [1.425, 3.586, 6.02], [3.498, 0.993, 8.362], [4.831, 1.484, 5.665], [4.603, 10.494, 7.732], [6.53, 9.282, 11.211], [6.742, 6.724, 6.648], [9.913, 8.779, 6.58], [4.023, 2.496, 7.964], [3.654, 0.619, 9.912], [1.842, 0.823, 11.619], [1.225, 9.462, 14.318], [9.231, 5.65, 11.676], [6.857, 8.356, 6.892], [5.263, 4.612, 11.092], [3.264, 6.224, 11.381], [9.859, 3.722, 9.674], [7.569, 4.742, 9.84], [1.055, 6.288, 7.458], [3.885, 4.773, 11.928], [8.842, 4.336, 10.813], [1.317, 7.613, 8.348], [1.768, 7.939, 14.064], [0.813, 2.128, 5.617], [1.235, 7.441, 12.572], [2.126, 0.716, 7.51], [2.575, 1.569, 14.132], [0.597, 2.939, 12.224], [6.137, 9.443, 5.896], [8.468, 0.586, 11.15], [1.291, 7.169, 9.888], [3.144, 10.415, 11.275], [3.078, 3.401, 11.652], [4.237, 5.05, 13.459], [5.452, 5.758, 7.019], [8.239, 9.518, 11.406], [3.242, 7.932, 6.228], [4.287, 6.706, 6.412], [6.246, 6.948, 10.503], [4.372, 2.923, 6.421], [5.309, 5.519, 8.626], [1.792, 2.442, 11.306], [7.231, 6.644, 13.47], [4.304, 10.137, 19.019], [9.693, 10.038, 14.736], [2.587, 3.788, 20.667], [4.338, 5.202, 21.153], [6.152, 8.782, 18.579], [9.771, 4.039, 18.541], [4.337, 10.449, 21.166], [6.092, 6.314, 20.873], [3.511, 10.281, 14.551], [9.586, 3.784, 20.671], [0.837, 5.199, 21.153], [2.479, 8.967, 18.371], [0.946, 5.058, 19.098], [2.587, 1.062, 20.87], [9.532, 7.814, 17.183], [4.336, 9.075, 22.638], [0.603, 1.345, 17.48], [7.833, 3.826, 22.626], [4.486, 1.008, 17.54], [9.588, 10.017, 16.876], [9.588, 2.533, 22.255], [2.586, 9.036, 20.683], [4.334, 3.83, 22.624], [0.838, 10.448, 21.166], [7.748, 0.385, 15.282], [6.008, 10.08, 17.102], [0.865, 2.487, 19.114], [0.501, 5.213, 15.752], [8.453, 8.575, 10.052], [7.839, 5.2, 21.156], [0.837, 6.634, 22.684], [7.593, 10.253, 19.074], [4.338, 1.391, 22.683], [6.084, 3.79, 20.669], [6.085, 9.037, 20.683], [0.945, 7.925, 17.826], [7.697, 7.788, 17.971], [0.838, 1.39, 22.685], [0.84, 3.828, 22.624], [0.293, 1.199, 15.439], [2.588, 7.781, 22.262], [4.311, 2.595, 18.808], [7.843, 6.634, 22.687], [9.587, 1.057, 20.875], [6.089, 1.062, 20.873], [3.168, 9.992, 16.597], [5.647, 9.591, 14.295], [9.158, 2.102, 17.841], [1.25, 10.429, 18.783], [9.589, 6.312, 20.869], [9.586, 9.033, 20.682], [4.337, 6.635, 22.682], [6.01, 3.804, 18.528], [7.836, 10.447, 21.168], [6.088, 2.538, 22.254], [4.315, 7.465, 17.863], [2.398, 3.621, 18.58], [7.801, 4.616, 18.955], [2.679, 2.091, 17.036], [2.588, 2.538, 22.252], [2.853, 5.134, 16.928], [2.586, 6.314, 20.868], [1.467, 6.838, 15.151], [3.371, 8.228, 14.026], [7.848, 0.671, 17.375], [7.838, 1.388, 22.688], [9.589, 7.78, 22.262], [0.838, 9.075, 22.638], [6.089, 7.783, 22.264], [4.287, 5.12, 19.045], [7.833, 9.074, 22.64], [5.388, 4.97, 16.864], [9.388, 8.022, 15.159], [5.366, 7.763, 12.866], [9.67, 5.786, 17.178], [0.883, 2.234, 13.979], [9.532, 1.251, 13.402], [0.55, 3.571, 16.955], [9.569, 5.336, 14.392], [5.037, 1.318, 15.179], [4.084, 10.424, 12.545], [3.74, 3.553, 15.155], [8.95, 6.631, 13.335]]}, "notes_on_the_results": {"known_limit": "Where our DFT code holds a lanthanide's 4f shell in the core, it uses pslibrary's PAW files with an added f projector. That projector was set by agreement with VASP, so a repeat in VASP isn't wholly independent. "}, "run_times": ["melt and quench of 2 cells with the learned potential PET-MAD, 64 runs (155 atoms): 2,982 to 7,378 s each on 4 vCPUs (AMD EPYC, Intel Xeon).", "r²SCAN relaxation in our DFT code, 128 runs (155 atoms): 131 to 1,157 s each on 16 vCPUs (AMD EPYC, Intel Xeon).", "HSE06 single point in our DFT code, 4 runs (155 atoms): 582 to 663 s each on 16 vCPUs (AMD EPYC)."]}